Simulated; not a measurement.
{"series": "dissociative adsorption, as the face changes (reaction: SiH₂I₂(g) → SiH₂I* + I*; crystal: Si; cover of the other sites: H)", "what_changes": "the face", "about": "These values are gathered from the members' own records, and the series may have further members that aren't given here. A pair of members is compared in the methods that have both. The methods disagree on it if two put it in opposite orders, each by more than any stated margin, and it's otherwise too close to tell if one is within that margin. Signs are counted likewise. A percentage is null where the mean size is within the margin. Agreement between methods doesn't show that they're right.", "quantities": [{"quantity": "the adsorption energy, in eV", "methods_and_checks": [{"for": ["(001)-2×1 with rebonded SB steps, at two neighbouring rebonded atoms at a step's foot (bare Si and bare Si)"], "about": "Plane-wave PAW DFT on slabs in the DFT code, with no zero-point terms. A learned potential proposed the structures, r²SCAN+rVV10 converged them, and any other method is a single point on those. This sort of step missed our check against measurements. Against 3 measured activation energies of hydrides' and HCl's sticking on Si(001) and Ge(001), with zero-point terms added and the lowest of our mechanisms for each, r²SCAN+rVV10 was off by 0.33 eV on average (98% of their mean size), and too low in each. On the same structures the error was 0.26 eV (77%) in HSE06-D3(BJ), 0.21 eV (62%) in rev-vdW-DF2, 0.19 eV (57%) in RPBE. An apparent activation energy of sticking is only a rough measure of the saddle's energy from the gas. RPBE has no dispersion term, so can put a state that dispersion binds, as it does a large adsorbed molecule, far too high. The methods' agreement is therefore also counted without it."}, {"for": ["(001)-2×1, at the two atoms of one dimer (bare Si and bare Si)", "(110), at two bonded surface atoms (bare Si and bare Si)"], "about": "Plane-wave PAW DFT on slabs in the DFT code, with no zero-point terms. A learned potential proposed the structures, r²SCAN+rVV10 converged them, and any other method is a single point on those. This sort of step missed our check against measurements. Against 3 measured activation energies of hydrides' and HCl's sticking on Si(001) and Ge(001), with zero-point terms added and the lowest of our mechanisms for each, r²SCAN+rVV10 was off by 0.33 eV on average (98% of their mean size), and too low in each. On the same structures the error was 0.26 eV (77%) in HSE06-D3(BJ), 0.21 eV (62%) in rev-vdW-DF2, 0.19 eV (57%) in RPBE. An apparent activation energy of sticking is only a rough measure of the saddle's energy from the gas. RPBE has no dispersion term, so can put a state that dispersion binds, as it does a large adsorbed molecule, far too high. The methods' agreement is therefore also counted without it. A value “on a cluster” is a hybrid's on the slab, corrected to the named method on a cluster that is cut from it, and so isn't independent of that hybrid's."}], "members": [{"member": "(001)-2×1 with rebonded SB steps, at two neighbouring rebonded atoms at a step's foot (bare Si and bare Si)", "r²SCAN+rVV10": -0.6, "HSE06-D3(BJ)": -0.91, "rev-vdW-DF2": -0.82, "RPBE": -0.05}, {"member": "(001)-2×1, at the two atoms of one dimer (bare Si and bare Si)", "r²SCAN+rVV10": -0.66, "HSE06-D3(BJ)": -0.91, "rev-vdW-DF2": -0.65, "RPBE": 0.0, "ωB97M-V on a cluster": -0.81}, {"member": "(110), at two bonded surface atoms (bare Si and bare Si)", "r²SCAN+rVV10": -0.67, "CCSD(T) on a cluster": -0.72, "HSE06-D3(BJ)": -0.93, "rev-vdW-DF2": -0.63, "RPBE": 0.1, "ωB97M-V on a cluster": -0.78}], "agreement": {"margin": 0.03, "all methods but RPBE and ωB97M-V on a cluster and CCSD(T) on a cluster": {"on_each_member's_sign": {"agree": 3, "disagree": 0}, "on_each_pair's_order": {"agree": 0, "disagree": 2, "too_close_to_tell": 1}}, "all methods": {"on_each_member's_sign": {"agree": 1, "disagree": 1, "too_close_to_tell": 1}, "on_each_pair's_order": {"agree": 0, "disagree": 2, "too_close_to_tell": 1}}, "HSE06-D3(BJ) against r²SCAN+rVV10": {"on_each_member's_sign": {"agree": 3, "disagree": 0}, "on_each_pair's_order": {"agree": 0, "disagree": 0, "too_close_to_tell": 3}, "mean_difference": -0.273, "mean_absolute_difference_as_percent_of_the_mean_size": 42.5, "mean_absolute_difference_in_changes_between_members_as_percent_of_their_mean_size": 85.7}, "rev-vdW-DF2 against r²SCAN+rVV10": {"on_each_member's_sign": {"agree": 3, "disagree": 0}, "on_each_pair's_order": {"agree": 0, "disagree": 2, "too_close_to_tell": 1}, "mean_difference": -0.0567, "mean_absolute_difference_as_percent_of_the_mean_size": 14.0, "mean_absolute_difference_in_changes_between_members_as_percent_of_their_mean_size": 371.4}, "RPBE against r²SCAN+rVV10": {"on_each_member's_sign": {"agree": 1, "disagree": 1, "too_close_to_tell": 1}, "on_each_pair's_order": {"agree": 0, "disagree": 2, "too_close_to_tell": 1}, "mean_difference": 0.66, "mean_absolute_difference_as_percent_of_the_mean_size": 102.6, "mean_absolute_difference_in_changes_between_members_as_percent_of_their_mean_size": 314.3}, "ωB97M-V on a cluster against r²SCAN+rVV10": {"on_each_member's_sign": {"agree": 2, "disagree": 0}, "on_each_pair's_order": {"agree": 0, "disagree": 0, "too_close_to_tell": 1}, "mean_difference": -0.13, "mean_absolute_difference_as_percent_of_the_mean_size": 19.5, "mean_absolute_difference_in_changes_between_members_as_percent_of_their_mean_size": null}}}, {"quantity": "the reaction energy, in eV", "methods_and_checks": [{"for": ["(001)-2×1 with rebonded SB steps, at two neighbouring rebonded atoms at a step's foot (bare Si and bare Si)"], "about": "Plane-wave PAW DFT on slabs in the DFT code, with no zero-point terms. A learned potential proposed the structures, r²SCAN+rVV10 converged them, and any other method is a single point on those. This sort of step missed our check against measurements. Against 3 measured activation energies of hydrides' and HCl's sticking on Si(001) and Ge(001), with zero-point terms added and the lowest of our mechanisms for each, r²SCAN+rVV10 was off by 0.33 eV on average (98% of their mean size), and too low in each. On the same structures the error was 0.26 eV (77%) in HSE06-D3(BJ), 0.21 eV (62%) in rev-vdW-DF2, 0.19 eV (57%) in RPBE. An apparent activation energy of sticking is only a rough measure of the saddle's energy from the gas. RPBE has no dispersion term, so can put a state that dispersion binds, as it does a large adsorbed molecule, far too high. The methods' agreement is therefore also counted without it."}, {"for": ["(001)-2×1, at the two atoms of one dimer (bare Si and bare Si)", "(110), at two bonded surface atoms (bare Si and bare Si)"], "about": "Plane-wave PAW DFT on slabs in the DFT code, with no zero-point terms. A learned potential proposed the structures, r²SCAN+rVV10 converged them, and any other method is a single point on those. This sort of step missed our check against measurements. Against 3 measured activation energies of hydrides' and HCl's sticking on Si(001) and Ge(001), with zero-point terms added and the lowest of our mechanisms for each, r²SCAN+rVV10 was off by 0.33 eV on average (98% of their mean size), and too low in each. On the same structures the error was 0.26 eV (77%) in HSE06-D3(BJ), 0.21 eV (62%) in rev-vdW-DF2, 0.19 eV (57%) in RPBE. An apparent activation energy of sticking is only a rough measure of the saddle's energy from the gas. RPBE has no dispersion term, so can put a state that dispersion binds, as it does a large adsorbed molecule, far too high. The methods' agreement is therefore also counted without it. A value “on a cluster” is a hybrid's on the slab, corrected to the named method on a cluster that is cut from it, and so isn't independent of that hybrid's."}], "members": [{"member": "(001)-2×1 with rebonded SB steps, at two neighbouring rebonded atoms at a step's foot (bare Si and bare Si)", "r²SCAN+rVV10": -2.84, "HSE06-D3(BJ)": -3.21, "rev-vdW-DF2": -2.86, "RPBE": -1.89}, {"member": "(001)-2×1, at the two atoms of one dimer (bare Si and bare Si)", "r²SCAN+rVV10": -2.77, "HSE06-D3(BJ)": -3.06, "rev-vdW-DF2": -2.59, "RPBE": -1.82, "ωB97M-V on a cluster": -2.94}, {"member": "(110), at two bonded surface atoms (bare Si and bare Si)", "r²SCAN+rVV10": -2.7, "CCSD(T) on a cluster": -2.9, "HSE06-D3(BJ)": -3.02, "rev-vdW-DF2": -2.49, "RPBE": -1.47, "ωB97M-V on a cluster": -2.9}], "agreement": {"margin": 0.03, "all methods but RPBE and ωB97M-V on a cluster and CCSD(T) on a cluster": {"on_each_member's_sign": {"agree": 3, "disagree": 0}, "on_each_pair's_order": {"agree": 3, "disagree": 0}}, "all methods": {"on_each_member's_sign": {"agree": 3, "disagree": 0}, "on_each_pair's_order": {"agree": 3, "disagree": 0}}, "HSE06-D3(BJ) against r²SCAN+rVV10": {"on_each_member's_sign": {"agree": 3, "disagree": 0}, "on_each_pair's_order": {"agree": 3, "disagree": 0}, "mean_difference": -0.327, "mean_absolute_difference_as_percent_of_the_mean_size": 11.8, "mean_absolute_difference_in_changes_between_members_as_percent_of_their_mean_size": 57.1}, "rev-vdW-DF2 against r²SCAN+rVV10": {"on_each_member's_sign": {"agree": 3, "disagree": 0}, "on_each_pair's_order": {"agree": 3, "disagree": 0}, "mean_difference": 0.123, "mean_absolute_difference_as_percent_of_the_mean_size": 4.9, "mean_absolute_difference_in_changes_between_members_as_percent_of_their_mean_size": 164.3}, "RPBE against r²SCAN+rVV10": {"on_each_member's_sign": {"agree": 3, "disagree": 0}, "on_each_pair's_order": {"agree": 3, "disagree": 0}, "mean_difference": 1.04, "mean_absolute_difference_as_percent_of_the_mean_size": 37.7, "mean_absolute_difference_in_changes_between_members_as_percent_of_their_mean_size": 200.0}, "ωB97M-V on a cluster against r²SCAN+rVV10": {"on_each_member's_sign": {"agree": 2, "disagree": 0}, "on_each_pair's_order": {"agree": 1, "disagree": 0}, "mean_difference": -0.185, "mean_absolute_difference_as_percent_of_the_mean_size": 6.8, "mean_absolute_difference_in_changes_between_members_as_percent_of_their_mean_size": 42.9}}}]}